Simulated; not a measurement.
{"step": "HCl* → Cl* + H*", "covered_by": "P*, 8 in the cell, or 7.9 a nm²", "face": "RhAl(110)", "about": "Part of a network of reactions for the thermal atomic layer deposition of RhAl on itself. The slab was cut from the crystal at rev-vdW-DF2's lattice (a = 2.990 Å), and is 6.4 Å thick, with its lowest 50% of atoms held and Al and Rh outermost. In rev-vdW-DF2 it had the lowest surface energy of 8 endings of 5 low-index faces that aren't polar, each in its smallest cell, at chemical potentials midway between those of the film's equilibria with its two neighbouring solids. In rev-vdW-DF2's tests of this slab with Cl, CO and an adatom, a finer k-mesh than the energies' moved an energy of adsorption by up to 0.04 eV (2.3%), a wider cell (where the site was the same) by 0.009 eV (0.5%), and more held layers by 0.06 eV (3.7%), where the percentages are of those energies' mean size.", "method": "Plane-wave PAW DFT in our DFT code. rev-vdW-DF2 made the structures and vibrations, from starts that learned potentials proposed, and r²SCAN+rVV10, optB88-vdW and RPBE are single points on those structures. optB88-vdW is close kin to rev-vdW-DF2, so their agreement shows little. RPBE has no dispersion, so it binds large fragments too weakly, to the slab and to each other. A star marks what is adsorbed. Energies are electronic, with no zero-point energy unless they say so. PET-MAD ran with D3 dispersion. The slab is Al32Rh32, with its lowest 32 atoms held, in a cell of 1.01 nm² by 22.5 Å, with a dipole correction. Its k-mesh is 2×2 shifted for structures and 3×3 for energies, which are extrapolated from a Gaussian smearing of 0.2 eV. Each energy had a search for lower electronic states. rev-vdW-DF2's also tested for a magnet, and the other methods have spin only where it found one. In a bond or a structure the slab's atoms are marked (s) and the layer's (l), and z is from the slab's highest atom under the layer alone. Atoms count as bonded within 1.22 times the sum of their covalent radii plus 0.1 Å, and hollows of different stacking aren't told apart. Wavenumbers are with the slab held still, so by the reduced mass the stretch of a bond to one of its atoms is too low, by up to about half where that atom is much the lighter. The layer is held still too, so the stretch of a heavy atom's bond to one of its light atoms can be several times too low. The layer serves as the surface. Its atoms stay near their places in the lowest arrangement found in which all touch the slab, and none of the slab's moves by over about 1.8 Å. Each energy is taken against that layer alone. Whatever the equation names is added to the whole layer. Whether such a layer would form, or last at a process's temperature, isn't tested here. Each reactant and product is at its lowest found, in a cell of its own with the whole layer.", "the_layer_alone_in_rev-vdW-DF2": {"copies_by_their_bonds": {"P to 2 Al and 1 Rh": 4, "P to 1 Al and 1 Rh": 4}, "contacts_of_bonding_length_between_copies": {"P–P": 8}}, "search": "The learned potential PET-MAD began 18 scans and 40 guesses with the bonds half made, and refined the lowest. DFT tried 2 of its lowest paths, and a lower one may exist. Moves between sites are taken to be faster than the step.", "known_errors": ["Against 15 barriers of small molecules on Ru, Rh, Ir and NiAl, derived from measurements (three are those of functionals that match molecular beams, one of them RPBE), the mean absolute error was 0.41 eV (46% of the mean size) in rev-vdW-DF2, 0.50 (55%) in r²SCAN+rVV10, 0.35 (39%) in optB88-vdW and 0.16 (18%) in RPBE. On average rev-vdW-DF2 put the 7 from the gas 0.56 eV (77%) too low, the 5 splittings on the surface 0.29 eV (31%) too low and the 3 recombinations 0.28 eV (22%) too high. In rev-vdW-DF2, 29 differences between them of over 0.2 eV (0.87 on average) were 58% off, and 86% had the right sign. So rev-vdW-DF2 missed our pass mark (0.2 eV and 25%, with differences under 50% off and 85% right in sign). RPBE met it. Trends between faces are barely tested. No measured case had a halogen, a precursor or a large ligand, or was on Mo or a silicide.", "That check is of clean faces. Among spectators only two values were checked, water's binding among O on Ru and CO's barrier to burning among O on Rh (with 0.44 of a layer, against the measured 0.5), and the mean absolute error was 0.18 eV (20% of the mean size) in rev-vdW-DF2, 0.33 (37%) in r²SCAN+rVV10, 0.18 (21%) in optB88-vdW and 0.27 (30%) in RPBE. These are too few for a pass.", "A lower arrangement may exist. A fragment that is no step's reactant has seldom had such a start.", "Of 161 random states and tops on covered faces, a search twice as long from another seed found one lower by over 0.1 eV for 29 (18%), by 1.12 eV at most, and only a higher one for 25. It found one for 1 of the 2 that had none.", "In 14 random cases with no spin in the narrower cells, VASP's r²SCAN+rVV10 gave the saddles' heights over their two ends within 0.008 eV of this program's on average (1.0% of their mean size), and 0.04 eV at worst."], "outcome": "The top is a saddle that was converged on DFT's forces, with a negative curvature along its mode. DFT relaxations from its two sides gave the structures before and after it. Those could stop at 0.05 eV/Å, so either may be a shelf and no true minimum.", "top_above_the_reactants_eV": {"covered": {"rev-vdW-DF2": 0.02, "r²SCAN+rVV10": 0.03, "optB88-vdW": 0.02, "RPBE": 0.08, "range": "0.06 eV, of values near zero (0.01 eV without RPBE)"}}, "top_above_the_free_molecule_eV": {"covered": {"rev-vdW-DF2": -0.37, "r²SCAN+rVV10": -0.38, "optB88-vdW": -0.41, "RPBE": 0.14, "range": "0.55 eV, 169% of their mean size (0.04 eV without RPBE)", "signs": "differ, but only by RPBE's"}, "clean": {"rev-vdW-DF2": -0.19, "r²SCAN+rVV10": -0.28, "optB88-vdW": -0.17, "RPBE": 0.25}}, "top_above_the_products_eV": {"covered": {"rev-vdW-DF2": 0.49, "r²SCAN+rVV10": 0.49, "optB88-vdW": 0.57, "RPBE": 0.46, "range": "0.11 eV, 22% of their mean size (0.08 eV without RPBE)"}, "clean": {"rev-vdW-DF2": 1.58, "r²SCAN+rVV10": 1.74, "optB88-vdW": 1.56, "RPBE": 1.42}}, "reaction_energy_eV": {"covered": {"rev-vdW-DF2": -0.47, "r²SCAN+rVV10": -0.47, "optB88-vdW": -0.54, "RPBE": -0.38, "range": "0.16 eV, 34% of their mean size (0.07 eV without RPBE)", "signs": "agree"}}, "rise_of_the_top_from_the_clean_face_eV": {"rev-vdW-DF2": -0.18, "r²SCAN+rVV10": -0.1, "optB88-vdW": -0.24, "RPBE": -0.11, "range": "0.14 eV, 89% of their mean size (0.14 eV without RPBE)", "signs": "agree"}, "rates": {"about": "By transition-state theory, at kT/h over the highest in free energy of the top and the two sides, with no tunnelling, diffusion or count of equivalent paths. Where two fragments meet, a constant is per site, and is to be multiplied by both coverages. The adsorbate's atoms vibrate harmonically on a rigid slab, with imaginary modes and those under 50 cm⁻¹ raised to that, which understates the entropy of what is loosely bound. They leave out the layer's own vibrations and the entropy of its arrangements.", "°C": [200, 300, 400], "forward": {"rev-vdW-DF2_zero_point_change_to_the_top_eV": -0.04, "rev-vdW-DF2_prefactor_over_the_top_at_300_°C_per_s": "6.0e+11", "log10_rate_constant_per_s": {"rev-vdW-DF2": [12.0, 12.0, 11.9], "r²SCAN+rVV10": [12.0, 11.9, 11.9], "optB88-vdW": [12.0, 11.9, 11.9], "RPBE": [11.4, 11.4, 11.5], "range": [0.6, 0.6, 0.4], "range_without_RPBE": [0.0, 0.1, 0.0]}}, "backward": {"rev-vdW-DF2_zero_point_change_to_the_top_eV": -0.08, "rev-vdW-DF2_prefactor_over_the_top_at_300_°C_per_s": "5.0e+12", "log10_rate_constant_per_s": {"rev-vdW-DF2": [8.3, 9.1, 9.7], "r²SCAN+rVV10": [8.2, 9.0, 9.6], "optB88-vdW": [7.4, 8.4, 9.1], "RPBE": [8.6, 9.3, 9.9], "range": [1.2, 0.9, 0.8], "range_without_RPBE": [0.9, 0.7, 0.6]}}, "from_the_gas": {"about": "Of an ideal gas that is trapped at every collision, and then either leaves or takes this step, on 15 sites a nm².", "collisions_per_site_and_s_at_10_Pa": [13000.0, 12000.0, 11000.0], "log10_chance_per_collision": {"rev-vdW-DF2": [0.0, -0.1, -0.2], "r²SCAN+rVV10": [0.0, -0.1, -0.2], "optB88-vdW": [0.0, 0.0, -0.1], "RPBE": [-4.1, -3.9, -3.6], "range": [4.1, 3.9, 3.5], "range_without_RPBE": [0.0, 0.1, 0.1]}}}, "in_rev-vdW-DF2": {"apart": {"HCl*": "no bond to the slab", "Cl*": "Cl to 1 Al", "H*": "H to 1 P"}, "along_the_path": {"before": {"eV_against_the_top_on_the_structures_mesh": -0.02, "parting_Cl1–H2_Å": 1.34, "bonded": "no bond to the slab"}, "top": {"eV_against_the_top_on_the_structures_mesh": 0.0, "parting_Cl1–H2_Å": 1.45, "bonded": "Cl to 1 Al"}, "after": {"eV_against_the_top_on_the_structures_mesh": -0.65, "parting_Cl1–H2_Å": 2.83, "bonded": "Cl to 1 Al; H to 1 P"}}, "at_the_top": {"bonds_to_the_slab_Å": {"Cl1–Al(s)": [2.61]}, "own_bonds_Å": {"Cl1–H2": 1.45}, "bader_charge_e": -0.23, "bader_charges_e": {"Cl1": -0.51, "H2": 0.28}, "work_function_eV": {"the_layer_alone": 5.0, "with_it": 5.01}, "wavenumbers_cm-1": "32i 74 134 640 766 1037", "structure_Å": "Cl1 0.00 0.00 2.90; H2 1.39 -0.40 2.81; Al(s) -0.19 -0.10 0.30"}}, "doubts": ["Some of these results are doubtful; see the notes after them."], "notes_on_the_results": {"doubts": ["H* moves an atom of the slab or the layer by 1.1 Å, so it doesn't simply lie on the face as that was cut.", "The top moves distant atoms of the slab or the layer by up to 0.48 Å, so its energy may include a change of the face itself."]}, "run_times": ["a search for a fragment's layers with the learned potential PET-MAD (82 atoms): 1,605 s on 16 vCPUs (AMD EPYC).", "anneals by molecular dynamics, and relaxations with a learned potential, and not DFT (72 atoms): 125 s on one shared H100.", "relaxations with a learned potential, and not DFT (72 atoms): 2 s on one shared H100.", "rev-vdW-DF2 relaxation of a slab in our DFT code, 5 runs (72 atoms): 53 to 104 s each on 16 vCPUs (AMD EPYC, Intel Xeon).", "rev-vdW-DF2 single point on a slab in our DFT code, with a search for lower electronic states, 3 runs (72 to 74 atoms): 21 to 224 s each on 16 vCPUs (AMD EPYC).", "a search for a fragment's poses with the learned potential PET-MAD (74 atoms): 147 s on 16 vCPUs (Intel Xeon).", "a search for a step's saddles with the learned potential PET-MAD (74 atoms): 464 s on 16 vCPUs (Intel Xeon).", "rev-vdW-DF2 search for a saddle and its ends in our DFT code, with the learned potential PET-MAD choosing the steps (74 atoms): 1,613 s on 16 vCPUs (Intel Xeon).", "r²SCAN+rVV10 single point on a slab in our DFT code, with a search for lower electronic states, 2 runs (72 to 74 atoms): 107 to 369 s each on 16 vCPUs (AMD EPYC, Intel Xeon).", "optB88-vdW single point on a slab in our DFT code, with a search for lower electronic states, 2 runs (72 to 74 atoms): 33 to 51 s each on 16 vCPUs (AMD EPYC, Intel Xeon).", "RPBE single point on a slab in our DFT code, with a search for lower electronic states, 2 runs (72 to 74 atoms): 27 to 32 s each on 16 vCPUs (AMD EPYC, Intel Xeon).", "rev-vdW-DF2 force constants of an adsorbate by finite differences in our DFT code (74 atoms): 102 s on 16 vCPUs (AMD EPYC)."]}